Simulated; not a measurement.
{"material": "amorphous SiO₂/largely crystalline HfO₂ with an oxide layer of 50% Al and 50% Ge", "family": "dipole layers between amorphous silica and largely crystalline hafnia", "design": {"dopant": "Ge", "codopant": "Al", "share": 50}, "added_cations_1e14_per_cm2": {"Al": 3.63, "Ge": 3.63}, "method": "Learned potentials made this structure. NEP89 quenched the two films, and PET-MAD relaxed them, and then, with every mass set to 25 u, melted the middle of the stack at 5000 K, held it at 3200 K for 4.5 ps, cooled it to 1400 K in 9 ps and then to 100 K, and relaxed it. r²SCAN at 500 eV (PAW, Γ point, dipole correction) then relaxed it for up to 12 steps, towards 0.12 eV/Å. Atoms tagged 0 stayed where the potentials put them, and those tagged 2 moved as one body. The undoped stacks' and crystalline oxides' values were calculated beforehand in the DFT code, with the same PAW files. A threshold shift is the vacuum step of a blank, which is the same stack with a layer of HfO₂, less this stack's.", "check_against_measurements": "This method missed its check: for six elements, differences between mean shifts were 0.32 V off, where 0.25 was allowed and predicting no change gives 0.44. That supports a large change's direction, and not its size. The other quantities are unchecked. Measured with Al alone, in other stacks: +40 mV for each 10¹⁴/cm² (Suarez-Segovia et al., IEEE Electron Device Letters), and +0.12 V for 0.56 nm of its oxide (Zheng et al., IEEE Transactions on Electron Devices, 2022). No measured shift was compared for Ge.", "limits": "There is no silicon channel, gate metal or fixed charge, and the layer was put at the interface by hand. The potentials have no explicit long-range electrostatics. PET-MAD's energies favour large dipoles more than r²SCAN's do, so it probably exaggerates differences between layers. The slab's free faces can set its gap. The melt's height is fixed by an assumed volume for each oxide, which the added thickness mostly repeats.", "note": "This is one small glass. Its step scatters from glass to glass by 0.6 to 1.2 V, depending on the layer, so only the mean of many is a prediction. A state's shares are as the DFT code divides it among the atoms, and another division would give other shares.", "zero_of_the_shifts": "The blank only adds HfO₂ to HfO₂, which should shift nothing, yet its vacuum step lies 0.26 ± 0.05 V from that of the stack with no layer, for an unknown cause. So the zero of these shifts is unsure by about that much, and those from the blank were mostly more negative than the measured ones.", "threshold_shift_of_all_cells_V": {"mean": 0.237, "standard_error": 0.084, "cells": 124, "mean_from_the_stack_with_no_layer": 0.502}, "r2SCAN": {"vacuum_step_hafnia_less_silica_eV": -2.893, "slab_gap_eV": 3.374, "highest_filled_state_shares": {"O": 0.96, "Si": 0.03, "Hf": 0.0, "Ge": 0.0, "Al": 0.0}, "lowest_empty_state_shares": {"O": 0.4, "Si": 0.0, "Hf": 0.59, "Ge": 0.0, "Al": 0.0}, "threshold_shift_V": 1.886, "largest_force_left_eV_per_angstrom": 0.11, "dopants": {"Al": {"effective_coordination_number": 4.37, "oxygen_bond_angstrom": 1.795, "share_of_its_oxygens_on_Si": 0.31, "share_of_its_oxygens_on_Hf": 0.5}, "Ge": {"effective_coordination_number": 3.88, "oxygen_bond_angstrom": 1.761, "share_of_its_oxygens_on_Si": 0.29, "share_of_its_oxygens_on_Hf": 0.43}}, "Si_O_Si_bridges": 43, "oxygens_on_one_Si": 10, "O_O_bonds": 0}, "structure_from_the_learned_potentials": {"cell_angstrom": [10.5, 10.5, 29.0], "elements": "O Si O Si O O O O O O Si O Si O O O O Si O Si O O O Si O O Si O O O O Si Si Si O O Si O Si O O O O O O O Si Si Si O Si O Si Si O Si O O O O Si O Si Si O O O O O O Si O O Hf O O Hf Hf Hf Hf O Hf O O Hf O Hf Hf Hf Hf O Hf O O O Hf O O Hf Hf O O O O O O O O O O O Hf Hf O O O O O Hf O Hf Hf O Hf Hf O O O Hf O O O O O O O Hf O O O O O O O O O O Ge O Ge O Al Ge O O Al O O O Al Al O O Ge O O", "tags": "0111001110100100101001000110011000001110001100011101000001111011111110112112122221121222211112211221122221221212112122212112111222211211111212111111111111111111111111", "positions_angstrom": [[3.092, 1.121, 7.682], [0.08, 9.073, 11.52], [5.249, 6.364, 9.813], [5.555, 7.841, 10.473], [2.183, 6.984, 5.89], [3.866, 6.94, 7.931], [1.981, 2.162, 9.742], [10.215, 8.053, 10.248], [4.648, 2.284, 10.18], [9.058, 6.115, 8.6], [2.841, 9.684, 10.827], [5.565, 9.463, 7.523], [1.804, 0.98, 8.647], [0.065, 5.364, 10.396], [3.583, 2.873, 5.868], [0.832, 9.074, 6.529], [7.059, 1.36, 10.227], [8.568, 6.41, 7.089], [2.1, 10.057, 9.413], [7.041, 9.083, 8.085], [3.903, 4.361, 8.165], [9.618, 8.749, 12.74], [1.005, 6.893, 8.202], [4.42, 4.039, 6.65], [9.868, 6.897, 6.2], [6.091, 7.426, 11.954], [6.044, 2.455, 10.982], [9.535, 0.22, 5.521], [8.294, 2.97, 8.15], [3.144, 0.644, 11.542], [4.19, 8.778, 10.621], [8.001, 0.454, 6.054], [0.483, 0.132, 6.256], [3.167, 1.306, 6.076], [6.786, 10.088, 5.316], [8.024, 4.979, 6.467], [2.912, 5.035, 11.759], [6.224, 5.199, 13.598], [10.086, 1.754, 11.576], [7.524, 7.674, 7.331], [7.779, 2.079, 5.875], [0.487, 0.898, 7.702], [6.721, 8.67, 9.64], [0.636, 2.981, 11.888], [7.997, 10.326, 7.583], [5.934, 3.531, 6.857], [3.774, 6.914, 6.287], [7.986, 2.62, 9.679], [3.189, 2.138, 10.865], [1.715, 8.887, 11.709], [7.532, 3.424, 6.799], [4.019, 5.882, 12.484], [3.947, 5.738, 9.038], [5.308, 9.598, 5.926], [4.627, 8.132, 5.575], [0.841, 7.464, 6.678], [4.285, 0.281, 5.509], [6.981, 3.712, 10.395], [5.883, 2.521, 12.563], [10.467, 0.225, 11.244], [10.143, 0.285, 15.791], [4.343, 5.45, 5.822], [10.373, 6.648, 9.412], [5.395, 6.465, 13.096], [9.452, 2.396, 10.246], [1.489, 5.319, 12.485], [3.17, 3.43, 11.843], [2.841, 5.499, 10.191], [9.152, 9.595, 15.495], [1.712, 0.873, 5.444], [0.218, 4.583, 11.801], [7.537, 3.147, 14.773], [3.85, 3.101, 21.678], [6.791, 8.29, 18.027], [7.903, 4.764, 17.028], [9.05, 8.347, 23.632], [1.738, 8.189, 18.06], [10.347, 3.096, 23.26], [2.436, 8.349, 22.159], [5.099, 3.097, 23.262], [6.571, 10.097, 21.87], [6.751, 1.421, 18.346], [2.606, 10.063, 18.279], [9.099, 6.596, 21.674], [9.292, 10.127, 19.513], [9.05, 1.349, 23.632], [10.347, 6.596, 23.26], [10.348, 10.096, 23.261], [7.684, 1.347, 22.157], [1.581, 4.867, 18.383], [2.935, 6.511, 18.113], [4.32, 3.177, 19.647], [9.336, 4.652, 12.669], [9.099, 10.096, 21.675], [3.801, 8.35, 23.636], [9.193, 6.082, 16.173], [0.95, 0.142, 14.76], [3.801, 4.853, 23.636], [2.435, 4.85, 22.161], [4.333, 6.648, 19.591], [5.361, 1.108, 16.924], [0.991, 4.847, 23.682], [3.801, 1.35, 23.635], [9.05, 4.848, 23.633], [1.322, 6.599, 21.871], [0.069, 4.978, 19.731], [9.101, 3.097, 21.674], [6.244, 8.346, 23.68], [0.049, 1.272, 19.713], [6.572, 3.096, 21.871], [4.639, 3.257, 15.15], [5.098, 10.096, 23.261], [1.565, 1.39, 18.249], [2.66, 1.242, 16.3], [6.243, 1.346, 23.683], [5.276, 8.594, 19.403], [1.321, 3.097, 21.873], [1.322, 10.099, 21.872], [7.685, 4.847, 22.157], [8.013, 1.385, 20.092], [2.434, 1.348, 22.161], [9.409, 6.72, 19.535], [8.439, 2.503, 17.938], [7.684, 8.347, 22.157], [3.984, 10.114, 19.678], [2.746, 4.716, 20.0], [2.727, 1.476, 19.983], [3.85, 10.098, 21.677], [5.098, 6.596, 23.26], [6.571, 6.596, 21.87], [3.85, 6.6, 21.676], [8.037, 4.862, 19.828], [9.135, 1.842, 12.916], [0.992, 8.347, 23.684], [3.22, 3.134, 17.83], [8.052, 8.316, 20.038], [9.492, 3.073, 19.573], [5.282, 4.9, 20.025], [0.542, 3.169, 18.041], [0.992, 1.346, 23.684], [8.473, 7.161, 17.797], [6.243, 4.846, 23.682], [2.795, 8.266, 20.02], [5.925, 3.313, 18.294], [4.929, 7.415, 14.323], [5.254, 1.234, 19.716], [7.787, 10.14, 18.162], [5.465, 9.007, 14.77], [2.15, 8.632, 16.189], [9.047, 3.351, 13.815], [5.797, 8.836, 16.491], [8.507, 8.762, 14.094], [4.15, 2.252, 16.42], [6.879, 9.446, 13.913], [8.481, 7.128, 14.806], [6.743, 4.875, 18.534], [0.068, 8.447, 19.311], [5.929, 6.436, 18.251], [9.745, 4.258, 15.293], [5.946, 3.532, 13.981], [8.613, 3.184, 16.304], [0.156, 0.102, 17.405], [0.412, 6.385, 17.529], [2.506, 10.135, 15.365], [4.038, 10.091, 14.544], [9.548, 1.776, 15.675]]}, "structure_after_r2SCAN": {"cell_angstrom": [10.5, 10.5, 29.0], "elements": "O Si O Si O O O O O O Si O Si O O O O Si O Si O O O Si O O Si O O O O Si Si Si O O Si O Si O O O O O O O Si Si Si O Si O Si Si O Si O O O O Si O Si Si O O O O O O Si O O Hf O O Hf Hf Hf Hf O Hf O O Hf O Hf Hf Hf Hf O Hf O O O Hf O O Hf Hf O O O O O O O O O O O Hf Hf O O O O O Hf O Hf Hf O Hf Hf O O O Hf O O O O O O O Hf O O O O O O O O O O Ge O Ge O Al Ge O O Al O O O Al Al O O Ge O O", "tags": "0111001110100100101001000110011000001110001100011101000001111011111110112112122221121222211112211221122221221212112122212112111222211211111212111111111111111111111111", "positions_angstrom": [[3.092, 1.121, 7.682], [0.218, 8.978, 11.523], [5.274, 6.333, 9.799], [5.596, 7.811, 10.446], [2.183, 6.984, 5.89], [3.866, 6.94, 7.931], [2.025, 2.154, 9.751], [10.277, 7.969, 10.286], [4.716, 2.273, 10.183], [9.058, 6.115, 8.6], [2.917, 9.673, 10.785], [5.565, 9.463, 7.523], [1.804, 0.98, 8.647], [0.14, 5.272, 10.298], [3.583, 2.873, 5.868], [0.832, 9.074, 6.529], [7.096, 1.26, 10.15], [8.568, 6.41, 7.089], [2.12, 10.055, 9.408], [7.041, 9.083, 8.085], [3.903, 4.361, 8.165], [9.873, 8.608, 12.807], [1.005, 6.893, 8.202], [4.42, 4.039, 6.65], [9.868, 6.897, 6.2], [6.1, 7.391, 11.939], [6.13, 2.349, 10.968], [9.535, 0.22, 5.521], [8.294, 2.97, 8.15], [3.21, 0.627, 11.522], [4.259, 8.776, 10.57], [8.001, 0.454, 6.054], [0.483, 0.132, 6.256], [3.167, 1.306, 6.076], [6.786, 10.088, 5.316], [8.024, 4.979, 6.467], [2.952, 5.018, 11.777], [6.322, 5.071, 13.429], [10.152, 1.653, 11.529], [7.524, 7.674, 7.331], [7.779, 2.079, 5.875], [0.487, 0.898, 7.702], [6.765, 8.643, 9.638], [0.66, 2.924, 11.854], [7.997, 10.326, 7.583], [5.934, 3.531, 6.857], [3.774, 6.914, 6.287], [8.048, 2.521, 9.654], [3.252, 2.124, 10.851], [1.848, 8.828, 11.684], [7.532, 3.424, 6.799], [4.01, 5.873, 12.58], [3.947, 5.738, 9.038], [5.308, 9.598, 5.926], [4.627, 8.132, 5.575], [0.841, 7.464, 6.678], [4.285, 0.281, 5.509], [7.103, 3.606, 10.459], [6.017, 2.343, 12.558], [10.543, 0.119, 11.264], [10.484, 0.169, 15.772], [4.343, 5.45, 5.822], [10.393, 6.604, 9.39], [5.478, 6.368, 13.056], [9.526, 2.224, 10.166], [1.5, 5.266, 12.465], [3.221, 3.413, 11.842], [2.876, 5.513, 10.224], [9.511, 9.437, 15.545], [1.712, 0.873, 5.444], [0.265, 4.531, 11.714], [7.778, 3.128, 14.753], [4.519, 3.0, 21.592], [7.339, 8.18, 17.872], [8.453, 4.67, 17.005], [9.72, 8.246, 23.546], [2.309, 8.044, 17.99], [11.017, 2.995, 23.174], [3.105, 8.248, 22.074], [5.769, 2.996, 23.176], [7.24, 9.996, 21.784], [7.295, 1.308, 18.274], [3.132, 9.94, 18.222], [9.769, 6.495, 21.588], [9.867, 10.02, 19.387], [9.719, 1.248, 23.546], [11.016, 6.495, 23.174], [11.018, 9.995, 23.175], [8.354, 1.246, 22.071], [2.155, 4.741, 18.317], [3.514, 6.388, 18.041], [4.91, 3.061, 19.561], [9.358, 4.616, 12.541], [9.769, 9.994, 21.589], [4.471, 8.248, 23.55], [9.709, 5.951, 16.09], [1.27, 0.039, 14.714], [4.47, 4.752, 23.55], [3.104, 4.749, 22.075], [4.938, 6.545, 19.493], [5.774, 0.969, 16.954], [1.661, 4.746, 23.596], [4.47, 1.249, 23.549], [9.72, 4.747, 23.547], [1.992, 6.498, 21.785], [0.682, 4.87, 19.678], [9.77, 2.996, 21.588], [6.913, 8.245, 23.594], [0.635, 1.167, 19.674], [7.242, 2.995, 21.786], [4.936, 3.154, 15.132], [5.768, 9.995, 23.175], [2.093, 1.262, 18.212], [3.054, 1.108, 16.227], [6.912, 1.245, 23.597], [5.89, 8.496, 19.311], [1.991, 2.996, 21.787], [1.991, 9.998, 21.786], [8.355, 4.746, 22.071], [8.613, 1.279, 19.997], [3.104, 1.247, 22.075], [10.002, 6.615, 19.428], [8.966, 2.419, 17.868], [8.354, 8.246, 22.071], [4.58, 10.009, 19.57], [3.366, 4.603, 19.916], [3.34, 1.356, 19.909], [4.519, 9.997, 21.591], [5.768, 6.495, 23.174], [7.24, 6.495, 21.784], [4.52, 6.499, 21.59], [8.637, 4.764, 19.758], [9.202, 1.768, 12.865], [1.662, 8.246, 23.598], [3.734, 2.964, 17.792], [8.688, 8.215, 19.961], [10.065, 2.969, 19.47], [5.898, 4.795, 19.932], [1.09, 3.055, 17.966], [1.662, 1.245, 23.598], [9.044, 7.06, 17.713], [6.912, 4.745, 23.596], [3.43, 8.162, 19.945], [6.489, 3.203, 18.208], [5.186, 7.266, 14.383], [5.866, 1.13, 19.692], [8.292, 10.023, 18.102], [5.774, 8.853, 14.752], [2.516, 8.538, 16.116], [9.207, 3.314, 13.688], [6.157, 8.731, 16.471], [8.8, 8.63, 14.151], [4.569, 2.072, 16.365], [7.195, 9.304, 13.926], [8.78, 6.994, 14.871], [7.301, 4.768, 18.499], [0.67, 8.339, 19.222], [6.505, 6.326, 18.152], [10.099, 4.113, 15.116], [6.175, 3.423, 13.907], [9.005, 3.082, 16.205], [0.569, 0.044, 17.378], [0.969, 6.249, 17.475], [2.84, 10.032, 15.269], [4.391, 9.982, 14.488], [9.806, 1.608, 15.609]]}, "run_times": ["melt and quench of 2 cells with the learned potential PET-MAD, 64 runs (166 atoms): 2,075 to 5,449 s each on 4 vCPUs (AMD EPYC, Intel Xeon).", "r²SCAN relaxation, 128 runs (166 atoms): 101 to 726 s each on 16 vCPUs (AMD EPYC, Intel Xeon).", "HSE06 single point, 4 runs (166 atoms): 355 to 490 s each on 16 vCPUs (AMD EPYC)."]}